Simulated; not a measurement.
{"formula": "Zr6BCl14", "space_group": "Cmce", "property": "relaxed structure and formation energy", "method": {"name": "r²SCAN", "program": "dft", "known_error": "On oxides and halides in our tests, it missed measured formation enthalpies by 0.07 eV per atom and volumes by 1% on average. Its competing phases and elements may have used any of our builds. Put on one zero, their energies agreed within 0.13 meV per atom in nine of ten, but about one magnetic run in fifty ended in another state."}, "notes": ["A learned potential took the relaxation's first steps, and DFT finished it. No distortion of lower symmetry was looked for, except any that an order of spins or orbitals brings, so the crystal may be unstable against one.", "In our tests the cohesive energies of 22 transition metals missed by 0.4 eV per atom on average, and a compound carries its elements' errors in proportion.", "A label such as Zr1 counts that element's sites, in the structure's order.", "Our list of phases has no other structure of this formula, so none was compared.", "Its gap is called direct or indirect in the zone of the magnetic cell, which is twice as large as the crystal's primitive cell and folds its bands.", "r²SCAN can choose the wrong magnetic order, or give one to a crystal that really has none."], "caution": "Some of these results are doubtful; see the notes after them.", "structure": {"cell": {"a": 14.332, "b": 12.751, "c": 11.624}, "sites": [["Zr", "8f", 0, 0.1504, 0.1096], ["Zr", "16g", 0.1187, 0.0707, 0.8834], ["B", "4a", 0, 0, 0], ["Cl", "8d", 0.2519, 0, 0], ["Cl", "8e", 0.25, 0.3481, 0.25], ["Cl", "8f", 0, 0.1592, 0.7405], ["Cl", "16g", 0.1223, 0.0866, 0.2497], ["Cl", "16g", 0.1233, 0.2433, 0.992]], "relaxed_in": "r²SCAN", "before_relaxation": {"source": "a measured one from the Crystallography Open Database", "space_group": "Cmce", "cell": {"a": 14.243, "b": 12.64, "c": 11.546}, "sites": [["Zr", "8f", 0, 0.1498, 0.1095], ["Zr", "16g", 0.1156, 0.0715, 0.8827], ["B", "4a", 0, 0, 0], ["Cl", "8d", 0.2509, 0, 0], ["Cl", "8e", 0.25, 0.3431, 0.25], ["Cl", "8f", 0, 0.1592, 0.7377], ["Cl", "16g", 0.124, 0.0881, 0.2514], ["Cl", "16g", 0.1252, 0.2453, 0.9931]]}}, "values": {"formation_energy_eV_per_atom": -2.053, "energy_above_hull_meV_per_atom": 0, "cohesive_energy_eV_per_atom": 4.84, "band_gap_eV": 0.21, "gap_is_direct": false, "least_direct_gap_eV": 0.23, "density_g_per_cm3": 3.3, "volume_Å3_per_atom": 25.29, "magnetic_order": "antiferromagnetic", "kind_of_order_is_decided_in_this_method": true, "net_moment_μB_per_formula_unit": 0.0, "dimensions_of_bonding": 3, "is_polar": false, "nearest_neighbours_Å": {"Zr–B": 2.3, "Zr–Cl": 2.51}, "neighbours": {"Zr1": "1 B at 2.30 Å and 5 Cl (4 at 2.53 and 1 at 2.87 Å) [ZrBCl₅ octahedron, uneven bonds, angles 84 to 95°]", "Zr2": "1 B at 2.35 Å, 5 Cl at 2.51 to 2.65 Å and 3 Zr (1 at 3.26 and 2 at 3.29 Å) [ZrBCl₅ octahedron, angles 85 to 96°]", "B": "6 Zr (2 at 2.30 and 4 at 2.35 Å)", "Cl1, Cl4 and Cl5": "2 Zr at 2.51 to 2.54 Å (81° apart)", "Cl2": "2 Zr at 2.65 Å (134° apart)", "Cl3": "3 Zr (2 at 2.63 and 1 at 2.87 Å)"}, "lowest_mixture_of_other_formulas": [{"formula": "Zr6BCl12", "space_group": "R-3", "share_of_atoms": 0.724, "formation_energy_eV_per_atom": -1.983, "structure_is_by_analogy": true}, {"formula": "ZrCl4", "space_group": "P2/c", "share_of_atoms": 0.262, "formation_energy_eV_per_atom": -2.104, "structure_is_from": "the Materials Project"}, {"formula": "ZrB2", "space_group": "P6/mmm", "share_of_atoms": 0.014, "formation_energy_eV_per_atom": -1.063, "structure_is_from": "the Materials Project"}], "energy_above_that_mixture_meV_per_atom": -52}, "measured": ["Measured at an unlisted temperature: a = 14.243 Å, b = 12.640 Å and c = 11.546 Å (Ziebarth and Corbett, Journal of Solid State Chemistry, 1989; COD 1511044). The relaxed volume is 2.2% larger. In the measured cell, the relaxed fractional coordinates put every atom within 0.07 Å of its measured place.", "Measured: volume 24.75 Å³/atom (diffraction)."], "notes_on_the_results": {"notes": ["The hull is built from a list of measured and predicted phases of these elements, in the same method. Most of those were relaxed by a learned potential and then loosely by DFT, which in a few left the potential's cell as it was. Unlike the crystal, the competing phases and elements weren't searched for opposed orders of spins that no one atom holds, which could lower some of them.", "Through its 5 Cl, each Zr shares corners with 6 Zr (Zr–Cl–Zr 81 to 134°). That count leaves out B.", "The formation energy is relative to ω-Zr (lower in r²SCAN than its usual form), α-rhombohedral B and Cl₂ molecules.", "The relaxed crystal is itself among the listed phases, one from the Materials Project, and the Materials Project or the COD lists a sample in its space group.", "Each spin is spread over several atoms or lies between them. The spin density's absolute value adds up to 1.25 μB per formula unit, and the moments within atomic spheres, without their signs, to 0.50. The state that counts as parallel spins has a net moment of 1.00 μB per formula unit.", "In r²SCAN, a gap as narrow as this crystal's is often half the real one, or less."]}, "run_times": {"relaxation_and_ground_state": ["The learned potential PET-MAD, first guess at the structure, which DFT may not use (42 atoms): 14 s on 4 vCPUs (AMD EPYC).", "r²SCAN single point, 6 runs (42 atoms): from 16 s (16 k-points, spin-polarised, light settings) to 49 s (64 k-points, spin-polarised) on 16 vCPUs (AMD EPYC), summing to 2.8 min.", "r²SCAN single point (42 atoms, 16 k-points, light settings): 25 s on 4 vCPUs (AMD EPYC).", "r²SCAN relaxation, 2 runs (42 atoms, 6 steps): 42 s (96 k-points) and 63 s (36 k-points, spin-polarised) on 16 vCPUs (AMD EPYC).", "r²SCAN single point, 11 runs (spin-polarised, light settings): from 26 s (42 atoms, 8 k-points) to 3.4 min (84 atoms, 4 k-points) on 4 vCPUs, summing to 20 min.", "r²SCAN single point, 7 runs (84 atoms, 24 k-points, spin-polarised): 64 s to 5.5 min each on 16 vCPUs, summing to 21 min.", "r²SCAN single point with band energies, 2 runs (84 atoms, 24 k-points, spin-polarised): 5.6 min (bands at 47 k-points) and 9.8 min (bands at 36 k-points) on 16 vCPUs (Intel Xeon).", "Together these used 12 vCPU-hours."]}}